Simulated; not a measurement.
{"formula": "Ba2TeBr2", "space_group": "P-3m1", "property": "Bader charges", "method": {"name": "r²SCAN+rVV10, with Bader's analysis of the density", "program": "our DFT code", "known_error": "In our tests on over 100 crystals, our DFT code's and VASP's mean charges of an element differed by 0.01 e in the median, and by about 0.3 e at most, in perchlorates, where our DFT code's match a calculation with all the electrons."}, "notes": ["A Bader charge is not an oxidation state: in a salt it's usually smaller, and in an alloy it also counts how the atoms share the space.", "Our own script averages the atoms' charges, and gives any maximum of the density on a bond between two like atoms of a non-metal or metalloid to those atoms.", "The values leave out spin–orbit coupling.", "The remaining notes are on the crystal's structure and ground state.", "The gap in r²SCAN+rVV10 is typically 20 to 30% too narrow, by our tests.", "With spin–orbit coupling a gap in r²SCAN+rVV10 is usually too narrow, so it needn't be nearer the real one than the gap without."], "structure": {"cell": {"a": 5.181, "c": 8.539}, "sites": [["Ba", "2d", "1/3", "2/3", 0.2279], ["Te", "1a", 0, 0, 0], ["Br", "2d", "1/3", "2/3", 0.6278]], "relaxed_in": "r²SCAN+rVV10", "starting_structure": "a calculated one, made by putting other elements into a structure from the Materials Project or the Crystallography Open Database and relaxing it with the learned potential PET-OMat"}, "values": {"mean_charges_e": {"Ba": 1.5, "Te": -1.41, "Br": -0.8}, "mean_basin_volumes_Å3": {"Ba": 28.8, "Te": 57.0, "Br": 39.8}}, "ground_state": {"method": "r²SCAN+rVV10", "program": "our DFT code", "energy_above_hull_meV_per_atom": 32, "magnetic_order": "none"}, "notes_on_the_results": {"notes": ["The basins leave out 2% of the cell, where the density is under 0.001 electrons per bohr³."]}, "run_times": {"this_property": ["Our DFT code, r²SCAN+rVV10 single point with Bader charges (5 atoms, 243 k-points): 14 s on 4 vCPUs (Intel Xeon)."]}}